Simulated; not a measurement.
{"formula": "EuGa2Te4", "space_group": "Cccm", "property": "Mössbauer parameters", "of": {"nucleus": "151Eu"}, "method": {"name": "r²SCAN+rVV10", "program": "dft", "known_error": "In our tests its isomer shifts missed 26 measured ones by 1.3 mm/s on average, of a range of 14."}, "notes": ["The parameters are for atoms at rest. Velocities are for the γ ray of 21.54 keV. The coupling is eQVzz, for the ground level's tabulated quadrupole moment Q of +903 mb (Stone, IAEA, INDC(NDS)-0833, 2021).", "The isomer shift is against EuF₃, from the density at the nucleus by a straight line that is fitted to the measured shifts of 26 sites. It spreads the shifts of Eu(II) about half as widely again as they are measured. For Eu(III) it has held only in oxides and a fluoride. Beside Cl and Br, r²SCAN left that ion partly divalent, and its shift 4 mm/s too low. We haven't compared this nucleus's calculated couplings with measured ones.", "Spin–orbit coupling is left out, which can move the gradients at and beside Eu and Te. In our tests it moved some heavy elements' by next to nothing, and Bi's in Bi₂Se₃ by over half.", "The gradients are those of the magnetic state, whose order, uneven filling of the orbitals or slight distortion can give a site a gradient or an asymmetry that the structure's symmetry forbids.", "In a metal, Eu that is really trivalent or of intermediate valence can come out too nearly divalent, with a shift that is several mm/s too low.", "The remaining notes are on the crystal's structure and ground state.", "r²SCAN can make the volume of a compound of divalent Eu 5% too small."], "caution": "The crystal's structure or ground state is in some doubt; see the notes after the results.", "values": {"sites": {"Eu": {"isomer_shift_mm_per_s": -12.8, "quadrupole_coupling_mm_per_s": 5.19, "Vzz_1e21_V_per_m2": 4.13, "asymmetry": 0.72, "Vzz_axis": "along a"}}}, "structure": {"cell": {"a": 6.726, "b": 11.493, "c": 11.546}, "sites": [["Eu", "4a", 0, 0, 0.25], ["Ga", "8l", 0.0014, 0.2591, 0], ["Te", "8k", 0.25, 0.25, 0.1768], ["Te", "8l", 0.2359, 0.9264, 0]], "relaxed_in": "r²SCAN+rVV10", "starting_structure": "a calculated one from the Materials Project"}, "ground_state": {"method": "r²SCAN+rVV10", "program": "dft", "energy_above_hull_meV_per_atom": 0, "magnetic_order": "antiferromagnetic", "kind_of_order_is_decided_in_this_method": false}, "notes_on_the_results": {"notes": ["No hyperfine field is given, since in our tests at Eu and Gd its contact part was 3 to 8 times the whole measured field.", "The remaining notes are on the crystal's structure and ground state.", "Learned potentials relaxed some other structures of this formula and put them higher, and DFT didn't calculate them, so one may still be lower.", "The magnetic order is undecided, since the lowest states are too close to rank with confidence.", "r²SCAN puts europium's filled 4f states too high, which often closes a gap. In that functional the crystal's electrons nearly fill whole bands, so the real one may well be a semiconductor.", "Spin–orbit coupling takes the ground state's density of states at the Fermi level from 0.23 to 0.00 per eV per atom.", "r²SCAN+rVV10 can choose the wrong magnetic order in a metal."]}, "run_times": {"this_property": ["r²SCAN+rVV10 single point with electric field gradients, 2 runs (28 atoms, spin-polarised): 83 s (60 k-points) and 2.4 min (128 k-points) on 16 vCPUs (AMD EPYC)."]}}